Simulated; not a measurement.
{"formula": "Ce6Si4S17", "space_group": "P-1", "property": "magnetic order and moments", "units": {"net spin moment": "μB per formula unit", "spin moment of Ce": "μB"}, "notes": ["An atom's calculated moment is the spin within a sphere whose radius is about 0.4 of its shortest bond. That isn't what is measured: in an ionic crystal it leaves out part of the ion's spin, a tenth in one test. So no difference from a measured moment is worked out.", "The measured volume is a single paper's, mostly at room temperature, and other papers' can differ from it by 1 or 2%.", "A ground state's magnetic order is among collinear orders.", "A ground state's net spin moment is of the spins alone.", "A ground state's spin moment of Ce is of the spin within an atomic sphere.", "The starting structure is a measured one from the Crystallography Open Database, with 54 atoms in the primitive cell.", "Each ground state has the lowest of a few collinear magnetic orders, which needn't be the real crystal's.", "A method without structure_from relaxed the crystal itself. Its time sums all of its runs on this crystal, with any search of magnetic orders. A method with structure_from starts from that ground state, whose runs its time leaves out, and so does one with relaxed_again_from, which then relaxes the crystal by its own method. Runs on elements and free atoms, which many crystals share, are mostly left out too. Machines differ, so like runs' times can differ severalfold. K-points are counted before symmetry."], "calculated": {"the local density approximation": [{"method": "LDA", "program": "our DFT code", "notes": ["The ground state's runs didn't search the filling of the open d or f shell, so a state of lower energy, perhaps with a gap, may have been missed."], "values": {"magnetic order": "ferromagnetic", "net spin moment": 6.0, "spin moment of Ce": 0.97}, "volume_above_measured_percent": -7.4, "vCPU_hours": 1823, "longest_run": "Our DFT code, LDA single point (108 atoms, 16 k-points, spin-polarised, light settings): 3.6 h on 32 vCPUs (AMD EPYC)"}], "GGAs": [{"method": "BLYP", "program": "our DFT code", "qualified_as": {"magnetic order": "undecided"}, "values": {"magnetic order": "ferrimagnetic", "net spin moment": 0.97, "spin moment of Ce": 1.02}, "volume_above_measured_percent": 10.0, "vCPU_hours": 2880, "longest_run": "Our DFT code, BLYP single point (108 atoms, 9 k-points, spin-polarised, light settings): 7.5 h on 32 vCPUs (AMD EPYC)"}, {"method": "PBE", "program": "our DFT code", "qualified_as": {"magnetic order": "undecided"}, "values": {"magnetic order": "ferromagnetic", "net spin moment": 6.0, "spin moment of Ce": 1.01}, "volume_above_measured_percent": 2.5, "vCPU_hours": 2301, "longest_run": "Our DFT code, PBE single point, with its SCF unconverged (108 atoms, 24 k-points, spin-polarised): 5.4 h on 32 vCPUs (Intel Xeon)"}, {"method": "PBEsol", "program": "our DFT code", "qualified_as": {"magnetic order": "undecided"}, "notes": ["The ground state's runs didn't search the filling of the open d or f shell, so a state of lower energy, perhaps with a gap, may have been missed."], "values": {"magnetic order": "ferromagnetic", "net spin moment": 6.0, "spin moment of Ce": 1.01}, "volume_above_measured_percent": -3.5, "vCPU_hours": 3198, "longest_run": "Our DFT code, PBEsol single point, with its SCF unconverged (108 atoms, 48 k-points, spin-polarised): 4.2 h on 32 vCPUs (AMD EPYC)"}, {"method": "revPBE", "program": "our DFT code", "qualified_as": {"magnetic order": "undecided"}, "values": {"magnetic order": "ferrimagnetic", "net spin moment": 2.07, "spin moment of Ce": 1.01}, "volume_above_measured_percent": 6.0, "vCPU_hours": 996, "longest_run": "Our DFT code, revPBE single point (108 atoms, 6 k-points, spin-polarised, light settings): 3.7 h on 32 vCPUs (Intel Xeon)"}, {"method": "RPBE", "program": "our DFT code", "qualified_as": {"magnetic order": "undecided"}, "values": {"magnetic order": "ferrimagnetic", "net spin moment": 4.0, "spin moment of Ce": 1.01}, "volume_above_measured_percent": 7.3, "vCPU_hours": 1352, "longest_run": "Our DFT code, RPBE single point (108 atoms, 6 k-points, spin-polarised, light settings): 5.3 h on 32 vCPUs (AMD EPYC)"}], "GGAs with dispersion forces": [{"method": "PBE+D3", "program": "our DFT code", "qualified_as": {"magnetic order": "undecided"}, "values": {"magnetic order": "ferrimagnetic", "net spin moment": 3.99, "spin moment of Ce": 1.0}, "volume_above_measured_percent": -2.7, "vCPU_hours": 2691, "longest_run": "Our DFT code, PBE+D3 single point (108 atoms, 9 k-points, spin-polarised, light settings): 8.0 h on 32 vCPUs (Intel Xeon)"}, {"method": "revPBE+D3", "program": "our DFT code", "qualified_as": {"magnetic order": "undecided"}, "values": {"magnetic order": "ferrimagnetic", "net spin moment": 5.0, "spin moment of Ce": 1.0}, "volume_above_measured_percent": -4.4, "vCPU_hours": 2404, "longest_run": "Our DFT code, revPBE+D3 single point (108 atoms, 9 k-points, spin-polarised, light settings): 4.8 h on 32 vCPUs (AMD EPYC)"}], "meta-GGAs": [{"method": "r²SCAN", "program": "our DFT code", "qualified_as": {"magnetic order": "undecided"}, "values": {"magnetic order": "ferrimagnetic", "net spin moment": 2.0, "spin moment of Ce": 1.0}, "volume_above_measured_percent": 1.8, "vCPU_hours": 2317, "longest_run": "Our DFT code, r²SCAN single point (108 atoms, 18 k-points, spin-polarised): 5.4 h on 32 vCPUs (AMD EPYC)"}, {"method": "r²SCAN+D3", "program": "our DFT code", "qualified_as": {"magnetic order": "undecided"}, "values": {"magnetic order": "ferrimagnetic", "net spin moment": 2.0, "spin moment of Ce": 1.0}, "volume_above_measured_percent": -0.4, "vCPU_hours": 2383, "longest_run": "Our DFT code, r²SCAN+D3 single point (108 atoms, 9 k-points, spin-polarised, light settings): 6.9 h on 32 vCPUs (Intel Xeon)"}, {"method": "r²SCAN+D4", "program": "our DFT code", "qualified_as": {"magnetic order": "undecided"}, "values": {"magnetic order": "ferrimagnetic", "net spin moment": 2.0, "spin moment of Ce": 1.0}, "volume_above_measured_percent": 0.3, "vCPU_hours": 1998, "longest_run": "Our DFT code, r²SCAN+D4 single point (54 atoms, 50 k-points, spin-polarised): 8.3 h on 32 vCPUs (Intel Xeon)"}, {"method": "r²SCAN+rVV10", "program": "our DFT code", "qualified_as": {"magnetic order": "undecided"}, "values": {"magnetic order": "ferrimagnetic", "net spin moment": 4.0, "spin moment of Ce": 1.0}, "volume_above_measured_percent": -0.1, "vCPU_hours": 3486, "longest_run": "Our DFT code, r²SCAN+rVV10 single point (108 atoms, 9 k-points, spin-polarised, light settings): 8.0 h on 32 vCPUs (AMD EPYC)"}]}, "without_a_value": [{"methods": ["HSE06 in our DFT code", "HSEsol in our DFT code", "PBE0 in our DFT code", "B3LYP in our DFT code", "r²SCANh in our DFT code", "r²SCAN0 in our DFT code", "BEEF-vdW in VASP", "vdW-DF2 in VASP", "rev-vdW-DF2 in VASP", "optB86b-vdW in VASP", "optB88-vdW in VASP", "vdW-DF-cx in VASP", "vdW-DF3-opt2 in VASP", "rVV10 in VASP", "PBEsol in VASP", "PBE in VASP", "revTPSS in VASP", "MS2 in VASP", "OFR2 in VASP"], "why": "It gave no result. The electrons did not reach self-consistency."}, {"methods": ["HSE06+D3 in our DFT code", "AM05 in VASP", "LAK in VASP", "r²SCAN in VASP", "SCAN in VASP", "r²SCAN-L in VASP"], "why": "It gave no result. It was stopped before it finished."}, {"methods": ["r²SCAN in ABINIT"], "why": "Our set-up doesn't run it."}, {"methods": ["linear response for U and V", "linear response for U and V in r²SCAN"], "why": "Our set-up doesn't run it: Linear response is set up here to give a U to the d shells of Sc to Cu, Y to Ag and Hf to Au, and this crystal has none of those."}]}